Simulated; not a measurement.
{"formula": "FeNiAl2", "space_group": "P4/mmm", "property": "magnetic ground state among collinear orders", "method": {"name": "r²SCAN", "program": "dft", "known_error": "On metals of V to Ni other than oxides and halides in our tests, it told rightly whether a magnet has a net moment or is an antiferromagnet in 82 of 96, made strong magnets' net moments 14% too large on average, and gave moments to 13 of 22 that have no magnetic order. Its competing phases and elements may have used any of our builds. Put on one zero, their energies agreed within 0.13 meV per atom in nine of ten, but about one magnetic run in fifty ended in another state."}, "notes": ["The moments are spins alone, and a site's is that within a sphere whose radius is about 0.4 of its atom's shortest bond.", "r²SCAN puts the magnetic metals Cr, Fe and Co too low in energy beside many of their compounds, so one that has been made can seem unstable, most of all where that element is among its competing phases.", "Plain r²SCAN's moments in the antiferromagnetic metals that we tested were about right where the measured ones are large, but 1 to 2 μB too high where those are about 2 μB or less. Plain r²SCAN also gives moments, small or large, to many metals that have no magnetic order."], "caution": "Some of these results are doubtful; see the notes after them.", "structure": {"cell": {"a": 2.873, "c": 5.7}, "sites": [["Fe", "1a", 0, 0, 0], ["Ni", "1b", 0, 0, 0.5], ["Al", "2h", 0.5, 0.5, 0.2418]], "relaxed_in": "r²SCAN", "starting_structure": "a calculated one from the Open Quantum Materials Database"}, "values": {"magnetic_order": "antiferromagnetic", "kind_of_order_is_decided_in_this_method": false, "net_moment_μB_per_formula_unit": 0.0, "site_moments_μB": {"Fe": [1.19, -1.19], "Ni": [0.11, -0.11]}, "list_of_orders": [{"order": "the ground state's order (spins opposed in all of the Fe–Fe pairs at 2.87 Å and none at 5.70 Å)", "energy_meV_per_magnetic_atom": -32}, {"order": "spins opposed in all of the Fe–Fe pairs at 2.87 Å and all at 5.70 Å (0.9 μB on Fe)", "energy_meV_per_magnetic_atom": -19.6}, {"order": "no moments", "energy_meV_per_magnetic_atom": 0}]}, "ground_state": {"method": "r²SCAN", "program": "dft", "energy_above_hull_meV_per_atom": 51}, "notes_on_the_results": {"notes": ["By their coarse meshes of k-points, the list's energies can be several meV off.", "Another structure of this formula, one from OQMD in space group P4/mmm too but with its atoms arranged differently, lies 38 meV per atom below the crystal.", "The magnetic order is undecided, since the lowest states are too close to rank with confidence. One of them has a net moment of 2.3 μB per formula unit, and the values are for another. Spins are opposed in all of the Fe–Fe pairs at 2.87 Å and in none at 4.06 Å. The spins form alternating (110) layers, 2.0 Å apart.", "This is the lowest state found from 19 collinear starts. The list's distances and energies, per Fe, are from rougher runs with fewer k-points, on one structure close to the final one. With the two compared states relaxed and with the full k-points, this state lies 0.6 meV per Fe below parallel spins.", "This order's structure is far from that of the state with which it's compared, and no relaxation from it ended with parallel spins, so their difference needn't be a coupling of the spins."]}}